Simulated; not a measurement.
{"material": "MoIr₃ on F-terminated diamond(001)", "family": "contacts to diamond", "design": {"semiconductor": "diamond", "face": "(001)", "contact": "MoIr3", "termination": "F"}, "name": "MoIr₃ on F-terminated diamond(001)", "semiconductor": "diamond", "semiconductor_face": "(001)", "contact": "MoIr3", "contact_structure": "relaxed from COD 1523680", "contact_space_group": "P6_3/mmc", "spin": "none, so any magnetic order is left out", "terminating_element": "F", "segregated_element": null, "method": "Periodic cells of alternating semiconductor and contact, each with two interfaces and its own orientation of the contact, which takes the strain. The learned potential PET-MAD chose each cell's endings and arrangement. Our DFT code then relaxed all but the semiconductor's middle in r²SCAN (PAW, 480 eV). A barrier joins r²SCAN's Fermi level to the bulk's HSE06 band edges through the electrostatic potential in that middle, with spin–orbit coupling in the valence edge. It and the interface energy are means of the cell's two interfaces. The interface energy is against the bulk semiconductor and the strained contact, whose strain energy is the learned potential's, at the chemical potentials given, which are in the middle of any range that is left free, and against the pure element for any added atoms. That with no reservoir has each cell at the potentials that favour it least, of those that the two crystals allow. A relaxation has settled once its forces are under 0.12 eV/Å and the next step promises under 0.03 eV, or once they are under 0.35 eV/Å and two steps have gained under 0.03 eV.", "check_against_measurements": {"summary": "This method failed its comparison with measurements on such contacts. Against published hole barriers of 38 contacts on bare or terminated diamond, it was 0.62 eV off (root mean square), and 0.31 eV too high on average. The difference between two contacts or terminations was 0.66 eV off, which ties with the 0.67 eV of predicting none. Compounds and interface energies are unchecked. That comparison came before terminated faces were made to keep their order, and a rerun of most of those cases was no better. The calculated gap is 5.30 eV, against a measured 5.47 (as quoted by Baumann and Nemanich, Journal of Applied Physics 83, 2072, 1998). So these values are this method's, and aren't known to be a real contact's.", "properties": {}}, "notes": ["with one cell, the barrier is that of the arrangement found, and another search could give a different one", "the interface energy includes the added atoms' binding, against their own gas or crystal, so it can be negative", "every interface is clean and at 0 K; the search lets the outer 3 to 4 Å of each crystal mix, which for a reactive metal can take up most or all of the contact, as that may be only 11 Å thick", "the search is short and can miss the lowest arrangement, and the barriers have no image lowering or band bending", "the k-mesh is shifted to leave out the zone's centre, so states at a band's very edge aren't sampled; a negative barrier means that the Fermi level lies in the band, and its size is rough", "VASP supplied the band edges' small steps from the k-mesh to the true extrema, and the spin–orbit shift", "each face has one terminating atom for each of its outer atoms, and the search favoured arrangements that keep that layer on it under the contact"], "electron_barrier_eV": 1.55, "hole_barrier_eV": 3.74, "hse06_band_gap_eV": 5.3, "interface_energy_J_per_m2": -0.97, "interface_energy_with_no_reservoir_J_per_m2": -0.97, "values_are": "means over the cells", "cells_without_a_result": 0, "barrier_standard_error_eV": 0.23, "barrier_standard_error_is": "from the 0.23 eV by which such a contact's cells usually scatter", "chemical_potentials_against_the_elements_eV": {"C": 0.0, "Mo": -0.72, "Ir": -0.24}, "cells": [{"contact_face": "(11-21)", "contact_strains_percent": [5.7, -2.8], "area_angstrom2": 50.7, "formula": "C176F16Ir33Mo11", "electron_barrier_eV": 1.55, "hole_barrier_eV": 3.74, "interface_energy_J_per_m2": -0.97, "k_mesh": [4, 4, 1], "largest_force_eV_per_angstrom": 0.308, "relaxation_settled": true, "thickest_mixed_layer_angstrom": 0.0, "contact_atoms": 44, "contact_atoms_over_3.6_angstrom_from_the_semiconductors": 44, "structure_from_the_learned_potential": {"lattice_angstrom": [[5.035, 5.035, 0.0], [-5.035, 5.035, 0.0], [-2.517, 0.686, 37.4]], "species": ["Ir", "Ir", "Ir", "Mo", "Ir", "Ir", "Mo", "Ir", "Ir", "Ir", "Ir", "Mo", "F", "F", "F", "F", "F", "F", "F", "F", "C", "C", "C", "C", "C", "C", "C", "C", "C", "C", "C", "C", "C", "C", "C", "C", "C", "C", "C", "C", "C", "C", "C", "C", "C", "C", "C", "C", "C", "C", "C", "C", "C", "C", "C", "C", "C", "C", "C", "C", "C", "C", "C", "C", "C", "C", "C", "C", "C", "C", "C", "C", "C", "C", "C", "C", "C", "C", "C", "C", "C", "C", "C", "C", "C", "C", "C", "C", "C", "C", "C", "C", "C", "C", "C", "C", "C", "C", "C", "C", "C", "C", "C", "C", "C", "C", "C", "C", "C", "C", "C", "C", "C", "C", "C", "C", "C", "C", "C", "C", "C", "C", "C", "C", "C", "C", "C", "C", "C", "C", "C", "C", "C", "C", "C", "C", "C", "C", "C", "C", "C", "C", "C", "C", "C", "C", "C", "C", "C", "C", "C", "C", "C", "C", "C", "C", "C", "C", "C", "C", "C", "C", "C", "C", "C", "C", "C", "C", "C", "C", "C", "C", "C", "C", "C", "C", "C", "C", "C", "C", "C", "C", "C", "C", "C", "C", "C", "C", "C", "C", "C", "C", "C", "C", "C", "C", "F", "F", "F", "F", "F", "F", "F", "F", "Mo", "Ir", "Ir", "Ir", "Mo", "Ir", "Ir", "Ir", "Mo", "Ir", "Ir", "Ir", "Ir", "Mo", "Ir", "Ir", "Ir", "Ir", "Mo", "Ir", "Ir", "Mo", "Ir", "Ir", "Ir", "Ir", "Mo", "Ir", "Ir", "Mo", "Ir", "Ir"], "cartesian_positions_angstrom": [[0.475, 7.42, -14.814], [0.582, 2.388, -14.785], [-0.364, 4.903, -14.789], [4.675, 4.92, -14.76], [3.042, 3.114, -13.581], [2.123, 5.646, -13.559], [-2.038, 3.108, -13.547], [-2.741, 5.628, -13.519], [-0.386, 1.274, -12.63], [0.565, 8.823, -12.626], [0.425, 3.787, -12.576], [-0.338, 6.327, -12.551], [-1.227, 6.301, -10.136], [1.264, 6.298, -10.114], [3.768, 6.288, -10.093], [-1.285, 3.77, -10.086], [1.275, 3.763, -10.097], [-3.746, 3.787, -10.078], [3.755, 3.788, -10.085], [-3.731, 6.298, -10.078], [-0.79, 6.294, -8.815], [-0.808, 3.771, -8.811], [0.816, 6.294, -8.817], [-0.799, 1.258, -8.807], [0.807, 3.769, -8.81], [-0.807, 8.818, -8.811], [0.816, 1.259, -8.808], [0.809, 8.816, -8.799], [-1.177, 7.554, -8.026], [-1.175, 5.034, -8.027], [1.182, 5.032, -8.029], [-1.177, 2.514, -8.014], [1.18, 2.517, -8.015], [1.182, 7.552, -8.022], [3.86, 5.039, -8.013], [-3.856, 5.04, -8.01], [-2.513, 5.035, -7.21], [-2.516, 7.551, -7.208], [2.518, 5.035, -7.208], [-2.518, 2.516, -7.207], [0.004, 7.548, -7.034], [0.007, 5.038, -7.037], [0.002, 2.518, -7.033], [0.001, 0.001, -7.029], [2.518, 3.776, -6.282], [-2.514, 3.776, -6.28], [-2.518, 6.291, -6.28], [2.519, 6.294, -6.281], [-0.0, 8.811, -6.179], [0.003, 3.777, -6.179], [0.004, 6.292, -6.18], [0.004, 1.26, -6.178], [-1.27, 6.293, -5.341], [-3.76, 3.776, -5.338], [-3.762, 6.293, -5.334], [1.275, 3.78, -5.338], [1.275, 6.293, -5.338], [-1.269, 3.778, -5.337], [3.763, 3.775, -5.34], [3.766, 6.296, -5.339], [-1.272, 5.037, -4.448], [1.27, 2.518, -4.449], [-3.764, 5.034, -4.448], [1.271, 5.038, -4.446], [1.272, 7.552, -4.448], [-1.271, 7.551, -4.451], [-1.272, 2.518, -4.447], [3.765, 5.035, -4.45], [0.0, 0.0, -3.561], [0.0, 2.518, -3.561], [-2.518, 2.518, -3.561], [-2.518, 5.036, -3.561], [2.518, 2.518, -3.561], [2.518, 5.036, -3.561], [0.0, 5.036, -3.561], [0.0, 7.553, -3.561], [0.0, 1.259, -2.67], [0.0, 3.777, -2.67], [-2.518, 3.777, -2.67], [-2.518, 6.294, -2.67], [2.518, 3.777, -2.67], [2.518, 6.294, -2.67], [0.0, 6.294, -2.67], [0.0, 8.812, -2.67], [-3.777, 3.777, -1.78], [1.259, 1.259, -1.78], [-1.259, 1.259, -1.78], [-1.259, 3.777, -1.78], [-1.259, 6.294, -1.78], [3.777, 3.777, -1.78], [1.259, 3.777, -1.78], [1.259, 6.294, -1.78], [-3.777, 5.036, -0.89], [1.259, 2.518, -0.89], [-1.259, 2.518, -0.89], [-1.259, 5.036, -0.89], [-1.259, 7.553, -0.89], [3.777, 5.036, -0.89], [1.259, 5.036, -0.89], [1.259, 7.553, -0.89], [-2.518, 2.518, 0.0], [-2.518, 5.036, 0.0], [0.0, 0.0, 0.0], [0.0, 2.518, 0.0], [0.0, 5.036, 0.0], [0.0, 7.553, 0.0], [2.518, 2.518, 0.0], [2.518, 5.036, 0.0], [-2.518, 3.777, 0.89], [-2.518, 6.294, 0.89], [0.0, 1.259, 0.89], [0.0, 3.777, 0.89], [0.0, 6.294, 0.89], [0.0, 8.812, 0.89], [2.518, 3.777, 0.89], [2.518, 6.294, 0.89], [-1.259, 1.259, 1.78], [-1.259, 3.777, 1.78], [-3.777, 3.777, 1.78], [1.259, 1.259, 1.78], [1.259, 3.777, 1.78], [1.259, 6.294, 1.78], [-1.259, 6.294, 1.78], [3.777, 3.777, 1.78], [-1.259, 2.518, 2.67], [-1.259, 5.036, 2.67], [-3.777, 5.036, 2.67], [1.259, 2.518, 2.67], [1.259, 5.036, 2.67], [1.259, 7.553, 2.67], [-1.259, 7.553, 2.67], [3.777, 5.036, 2.67], [0.0, 0.0, 3.561], [0.0, 2.518, 3.561], [-2.518, 2.518, 3.561], [-2.518, 5.036, 3.561], [2.518, 2.518, 3.561], [2.518, 5.036, 3.561], [0.0, 5.036, 3.561], [0.0, 7.553, 3.561], [-0.001, 6.294, 4.444], [-0.003, 3.776, 4.441], [-0.003, 1.26, 4.443], [-0.0, 8.812, 4.444], [-2.518, 3.777, 4.454], [2.516, 6.295, 4.453], [-2.519, 6.293, 4.453], [2.518, 3.777, 4.454], [-1.245, 3.779, 5.337], [1.244, 6.293, 5.338], [-1.247, 6.295, 5.337], [1.245, 8.813, 5.338], [-1.245, 8.814, 5.338], [1.242, 1.262, 5.338], [1.242, 3.781, 5.333], [-1.247, 1.261, 5.337], [1.241, 5.035, 6.226], [1.241, 7.554, 6.223], [3.787, 5.038, 6.225], [-1.245, 2.52, 6.225], [-1.247, 7.554, 6.224], [1.238, 2.522, 6.224], [-3.79, 5.037, 6.223], [-1.249, 5.037, 6.225], [2.515, 7.558, 7.064], [2.514, 5.035, 7.06], [-2.519, 5.035, 7.065], [-2.523, 7.553, 7.064], [-0.006, 5.038, 7.166], [-0.0, 0.003, 7.164], [-0.003, 2.518, 7.167], [-0.003, 7.552, 7.166], [2.512, 6.296, 7.913], [-2.52, 3.782, 7.924], [2.513, 3.779, 7.915], [-2.52, 6.292, 7.922], [-0.001, 6.294, 8.093], [-0.004, 8.812, 8.094], [-0.005, 1.261, 8.094], [-0.001, 3.778, 8.091], [3.69, 6.3, 8.899], [1.337, 6.298, 8.903], [3.689, 3.779, 8.902], [-3.701, 3.78, 8.915], [-1.338, 6.296, 8.91], [1.338, 3.777, 8.903], [-1.339, 3.781, 8.908], [-3.7, 6.291, 8.912], [-1.719, 7.556, 9.694], [-1.718, 2.52, 9.692], [1.707, 7.553, 9.7], [3.326, 5.039, 9.691], [1.704, 2.518, 9.695], [1.713, 5.04, 9.69], [-1.712, 5.037, 9.704], [-3.316, 5.035, 9.708], [3.821, 5.04, 10.96], [1.239, 7.554, 10.977], [-1.244, 7.558, 10.982], [-1.225, 2.515, 10.968], [1.236, 2.525, 10.972], [1.241, 5.043, 10.979], [-1.249, 5.029, 10.998], [-3.754, 5.037, 11.035], [-2.844, 5.017, 13.414], [-2.087, 7.56, 13.448], [-1.958, 2.519, 13.497], [2.129, 5.036, 13.501], [0.478, 3.204, 14.42], [-0.222, 0.685, 14.389], [-0.396, 5.702, 14.43], [0.527, 8.236, 14.452], [2.156, 6.427, 15.633], [3.095, 3.924, 15.653], [-2.042, 3.926, 15.681], [-2.879, 6.442, 15.658], [-0.35, 7.104, 16.804], [-4.558, 4.586, 16.755], [0.495, 4.588, 16.774], [-0.348, 2.083, 16.787], [-2.026, 5.315, 17.968], [2.145, 7.835, 17.993], [2.178, 2.803, 17.985], [3.017, 5.32, 17.965], [-0.352, 3.496, 19.13], [0.486, 6.018, 19.135], [0.51, 0.982, 19.136], [-0.351, 8.537, 19.14], [3.014, 6.714, 20.304], [2.144, 4.199, 20.276], [-2.857, 4.198, 20.285], [-2.024, 6.721, 20.299], [4.687, 4.914, 21.483], [0.478, 2.415, 21.514], [0.496, 7.445, 21.497], [-0.35, 4.93, 21.465]]}, "structure_relaxed_in_r2scan": {"lattice_angstrom": [[5.035, 5.035, 0.0], [-5.035, 5.035, 0.0], [-2.494, 0.768, 38.415]], "species": ["Ir", "Ir", "Ir", "Mo", "Ir", "Ir", "Mo", "Ir", "Ir", "Ir", "Ir", "Mo", "F", "F", "F", "F", "F", "F", "F", "F", "C", "C", "C", "C", "C", "C", "C", "C", "C", "C", "C", "C", "C", "C", "C", "C", "C", "C", "C", "C", "C", "C", "C", "C", "C", "C", "C", "C", "C", "C", "C", "C", "C", "C", "C", "C", "C", "C", "C", "C", "C", "C", "C", "C", "C", "C", "C", "C", "C", "C", "C", "C", "C", "C", "C", "C", "C", "C", "C", "C", "C", "C", "C", "C", "C", "C", "C", "C", "C", "C", "C", "C", "C", "C", "C", "C", "C", "C", "C", "C", "C", "C", "C", "C", "C", "C", "C", "C", "C", "C", "C", "C", "C", "C", "C", "C", "C", "C", "C", "C", "C", "C", "C", "C", "C", "C", "C", "C", "C", "C", "C", "C", "C", "C", "C", "C", "C", "C", "C", "C", "C", "C", "C", "C", "C", "C", "C", "C", "C", "C", "C", "C", "C", "C", "C", "C", "C", "C", "C", "C", "C", "C", "C", "C", "C", "C", "C", "C", "C", "C", "C", "C", "C", "C", "C", "C", "C", "C", "C", "C", "C", "C", "C", "C", "C", "C", "C", "C", "C", "C", "C", "C", "C", "C", "C", "C", "F", "F", "F", "F", "F", "F", "F", "F", "Mo", "Ir", "Ir", "Ir", "Mo", "Ir", "Ir", "Ir", "Mo", "Ir", "Ir", "Ir", "Ir", "Mo", "Ir", "Ir", "Ir", "Ir", "Mo", "Ir", "Ir", "Mo", "Ir", "Ir", "Ir", "Ir", "Mo", "Ir", "Ir", "Mo", "Ir", "Ir"], "cartesian_positions_angstrom": [[0.463, 7.379, -15.427], [0.553, 2.358, -15.397], [-0.439, 4.855, -15.401], [4.645, 4.87, -15.35], [3.013, 3.108, -14.186], [2.079, 5.629, -14.17], [-2.078, 3.074, -14.092], [-2.825, 5.617, -14.167], [-0.384, 1.272, -13.222], [0.489, 8.82, -13.217], [0.398, 3.798, -13.207], [-0.307, 6.327, -13.229], [-1.267, 6.294, -10.1], [1.26, 6.299, -10.09], [3.769, 6.293, -10.084], [-1.262, 3.778, -10.087], [1.273, 3.769, -10.091], [-3.771, 3.767, -10.088], [3.774, 3.782, -10.09], [-3.764, 6.311, -10.09], [-0.811, 6.297, -8.824], [-0.808, 3.777, -8.821], [0.809, 6.296, -8.818], [-0.809, 1.257, -8.816], [0.813, 3.777, -8.824], [-0.81, 8.814, -8.823], [0.813, 1.259, -8.823], [0.811, 8.813, -8.82], [-1.183, 7.555, -8.02], [-1.179, 5.038, -8.02], [1.182, 5.035, -8.02], [-1.182, 2.518, -8.02], [1.178, 2.518, -8.018], [1.18, 7.556, -8.016], [3.857, 5.033, -8.013], [-3.854, 5.035, -8.017], [-2.517, 5.036, -7.211], [-2.519, 7.552, -7.211], [2.517, 5.036, -7.209], [-2.517, 2.52, -7.209], [-0.003, 7.554, -7.033], [0.002, 5.037, -7.034], [-0.003, 2.517, -7.035], [0.004, 0.001, -7.03], [2.52, 3.775, -6.284], [-2.517, 3.779, -6.281], [-2.517, 6.294, -6.28], [2.518, 6.296, -6.282], [0.001, 8.813, -6.177], [0.0, 3.776, -6.178], [0.001, 6.296, -6.176], [0.002, 1.26, -6.177], [-1.272, 6.296, -5.338], [-3.762, 3.778, -5.34], [-3.762, 6.292, -5.338], [1.275, 3.778, -5.34], [1.273, 6.296, -5.339], [-1.272, 3.775, -5.339], [3.763, 3.776, -5.34], [3.764, 6.295, -5.34], [-1.272, 5.035, -4.45], [1.27, 2.518, -4.451], [-3.764, 5.034, -4.447], [1.271, 5.037, -4.45], [1.271, 7.555, -4.449], [-1.272, 7.555, -4.448], [-1.271, 2.518, -4.449], [3.764, 5.035, -4.45], [0.0, 0.0, -3.561], [0.0, 2.518, -3.561], [-2.518, 2.518, -3.561], [-2.518, 5.036, -3.561], [2.518, 2.518, -3.561], [2.518, 5.036, -3.561], [0.0, 5.036, -3.561], [0.0, 7.553, -3.561], [0.0, 1.259, -2.67], [0.0, 3.777, -2.67], [-2.518, 3.777, -2.67], [-2.518, 6.294, -2.67], [2.518, 3.777, -2.67], [2.518, 6.294, -2.67], [0.0, 6.294, -2.67], [0.0, 8.812, -2.67], [-3.777, 3.777, -1.78], [1.259, 1.259, -1.78], [-1.259, 1.259, -1.78], [-1.259, 3.777, -1.78], [-1.259, 6.294, -1.78], [3.777, 3.777, -1.78], [1.259, 3.777, -1.78], [1.259, 6.294, -1.78], [-3.777, 5.036, -0.89], [1.259, 2.518, -0.89], [-1.259, 2.518, -0.89], [-1.259, 5.036, -0.89], [-1.259, 7.553, -0.89], [3.777, 5.036, -0.89], [1.259, 5.036, -0.89], [1.259, 7.553, -0.89], [-2.518, 2.518, 0.0], [-2.518, 5.036, 0.0], [0.0, 0.0, 0.0], [0.0, 2.518, 0.0], [0.0, 5.036, 0.0], [0.0, 7.553, 0.0], [2.518, 2.518, 0.0], [2.518, 5.036, 0.0], [-2.518, 3.777, 0.89], [-2.518, 6.294, 0.89], [0.0, 1.259, 0.89], [0.0, 3.777, 0.89], [0.0, 6.294, 0.89], [0.0, 8.812, 0.89], [2.518, 3.777, 0.89], [2.518, 6.294, 0.89], [-1.259, 1.259, 1.78], [-1.259, 3.777, 1.78], [-3.777, 3.777, 1.78], [1.259, 1.259, 1.78], [1.259, 3.777, 1.78], [1.259, 6.294, 1.78], [-1.259, 6.294, 1.78], [3.777, 3.777, 1.78], [-1.259, 2.518, 2.67], [-1.259, 5.036, 2.67], [-3.777, 5.036, 2.67], [1.259, 2.518, 2.67], [1.259, 5.036, 2.67], [1.259, 7.553, 2.67], [-1.259, 7.553, 2.67], [3.777, 5.036, 2.67], [0.0, 0.0, 3.561], [0.0, 2.518, 3.561], [-2.518, 2.518, 3.561], [-2.518, 5.036, 3.561], [2.518, 2.518, 3.561], [2.518, 5.036, 3.561], [0.0, 5.036, 3.561], [0.0, 7.553, 3.561], [0.0, 6.294, 4.444], [0.001, 3.777, 4.444], [0.001, 1.259, 4.446], [0.0, 8.813, 4.446], [-2.52, 3.777, 4.451], [2.52, 6.295, 4.452], [-2.522, 6.294, 4.451], [2.519, 3.776, 4.451], [-1.247, 3.783, 5.334], [1.247, 6.297, 5.336], [-1.248, 6.293, 5.333], [1.245, 8.814, 5.339], [-1.246, 8.811, 5.338], [1.245, 1.262, 5.34], [1.247, 3.778, 5.336], [-1.245, 1.265, 5.339], [1.243, 5.038, 6.226], [1.243, 7.555, 6.229], [3.795, 5.038, 6.224], [-1.245, 2.526, 6.229], [-1.245, 7.55, 6.227], [1.245, 2.522, 6.23], [-3.79, 5.038, 6.229], [-1.249, 5.038, 6.229], [2.516, 7.56, 7.067], [2.52, 5.04, 7.06], [-2.519, 5.043, 7.069], [-2.517, 7.56, 7.068], [-0.003, 5.036, 7.166], [0.001, 0.002, 7.168], [0.0, 2.52, 7.17], [-0.001, 7.554, 7.172], [2.515, 6.298, 7.913], [-2.516, 3.784, 7.92], [2.514, 3.785, 7.917], [-2.519, 6.301, 7.922], [0.002, 6.293, 8.094], [0.001, 8.816, 8.095], [-0.001, 1.26, 8.093], [-0.001, 3.78, 8.094], [3.694, 6.3, 8.898], [1.342, 6.3, 8.904], [3.695, 3.778, 8.899], [-3.697, 3.781, 8.907], [-1.335, 6.299, 8.905], [1.338, 3.78, 8.906], [-1.336, 3.782, 8.909], [-3.7, 6.298, 8.908], [-1.712, 7.557, 9.703], [-1.707, 2.521, 9.705], [1.707, 7.558, 9.71], [3.324, 5.039, 9.699], [1.703, 2.521, 9.709], [1.701, 5.04, 9.709], [-1.706, 5.042, 9.707], [-3.321, 5.04, 9.704], [3.778, 5.041, 10.966], [1.255, 7.555, 10.977], [-1.253, 7.555, 10.972], [-1.246, 2.519, 10.974], [1.246, 2.514, 10.972], [1.242, 5.041, 10.981], [-1.247, 5.038, 10.972], [-3.779, 5.042, 10.978], [-2.804, 4.986, 13.964], [-2.097, 7.517, 13.944], [-2.008, 2.492, 13.955], [2.154, 5.005, 13.96], [0.459, 3.202, 14.827], [-0.284, 0.659, 14.897], [-0.416, 5.684, 14.902], [0.518, 8.204, 14.917], [2.15, 6.444, 16.086], [3.093, 3.919, 16.13], [-2.031, 3.936, 16.16], [-2.934, 6.459, 16.134], [-0.37, 7.104, 17.266], [-4.574, 4.602, 17.208], [0.527, 4.598, 17.233], [-0.366, 2.102, 17.24], [-2.054, 5.336, 18.417], [2.128, 7.86, 18.446], [2.17, 2.836, 18.422], [2.997, 5.35, 18.418], [-0.388, 3.529, 19.562], [0.475, 6.04, 19.572], [0.504, 1.005, 19.572], [-0.389, 8.552, 19.582], [2.998, 6.731, 20.728], [2.127, 4.222, 20.699], [-2.866, 4.21, 20.724], [-2.054, 6.745, 20.729], [4.672, 4.942, 21.905], [0.463, 2.443, 21.937], [0.528, 7.483, 21.912], [-0.37, 4.976, 21.879]]}}], "run_times": ["structure search with the learned potential PET-MAD (236 atoms): 1,801 s on 16 vCPUs (AMD EPYC).", "r²SCAN relaxation in our DFT code (236 atoms): 423 s on 16 vCPUs (AMD EPYC).", "r²SCAN single point in our DFT code (236 atoms): 717 s on 16 vCPUs (AMD EPYC)."]}